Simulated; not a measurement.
{"formula": "Sr4NiRuO8", "space_group": "Cmmm", "property": "magnetocrystalline anisotropy and orbital moments", "method": {"name": "r²SCAN with spin–orbit coupling, by second variation with a local stand-in for r²SCAN's exchange–correlation kernel in the spins' response", "program": "dft", "known_error": "On 20 ferromagnetic metals in our tests, given their measured structures and orders, it had the measured easy direction for 15 and the anisotropy constant within a factor of two for 10, but another order can reverse its sign."}, "notes": ["These values belong to the calculated collinear order, which may well not be the real one, and another order would have others.", "The finest k-mesh has 2,048 points, with 110 empty bands and a smearing of 0.1 eV.", "An element's sites are numbered as they come in the structure.", "The remaining notes are on the crystal's structure and ground state.", "r²SCAN+U can choose the wrong magnetic order, or give one to a crystal that really has none."], "caution": "The crystal's structure or ground state is in some doubt; see the notes after the results.", "structure": {"cell": {"a": 5.511, "b": 12.396, "c": 5.506}, "sites": [["Sr", "4i", 0, 0.3558, 0], ["Sr", "4j", 0, 0.1418, 0.5], ["Ni", "2a", 0, 0, 0], ["Ru", "2c", 0.5, 0, 0.5], ["O", "4i", 0, 0.1565, 0], ["O", "4j", 0, 0.3394, 0.5], ["O", "8o", 0.2535, 0, 0.2527]], "relaxed_in": "r²SCAN+U (U = 2.4 eV on Ni)", "starting_structure": "a calculated one, made by putting other elements into a structure from the Materials Project or the Crystallography Open Database and relaxing it with the learned potential PET-OMat"}, "values": {"anisotropy_constant_MJ_per_m3": null}, "ground_state": {"method": "r²SCAN+U", "program": "dft", "energy_above_hull_meV_per_atom": 0, "magnetic_order": "ferromagnetic", "kind_of_order_is_decided_in_this_method": false}, "notes_on_the_results": {"notes": ["None of the figures below is given as a value, since it is an oxide or a halide that comes out as a metal, which is often false and then spoils the anisotropy.", "Spin–orbit coupling is added to the collinear state by second variation. In r²SCAN the spin moments within atomic spheres are Ni 0.97, Ru 1.56, O1 −0.05, O2 0.08, O3 0.18 μB. This calculation leaves out the U, so its moments and gap differ from the ground state's. The net spin moment gives μ₀M = 0.25 T. The magnetic atoms are taken to be those of Ni and Ru.", "The easiest direction comes out as b. Spins along a cost 0.41 meV per magnetic atom more, and along c, the hardest, 0.41. The barrier between the first two is K = 0.70 MJ/m³, to within about 0.02 from the k-points and their smearing.", "Orbital moments within atomic spheres, in second variation, with the spins along b and then along a, and positive where parallel to the atom's spin: Ni 0.071 and 0.034; Ru −0.032 and −0.019; O2 −0.001 and 0.005; O3 0.004 and 0.002 μB.", "The remaining notes are on the crystal's structure and ground state.", "The magnetic order is undecided, since the lowest states are too close to rank with confidence.", "The crystal comes out as a metal with its U, which suits insulators: a U favours moments, and an order of charges or orbitals that would open a gap can be missed.", "The ground state leaves out spin–orbit coupling, which is strong on Ru, and can change or remove the moments, and with them the order and any gap."]}, "run_times": {"this_property": ["r²SCAN single point with force-theorem magnetic anisotropy, 2 runs (14 atoms, 256 k-points, spin-polarised): 68 s and 2.4 min (2,048-point k-mesh for the non-self-consistent bands) on 16 vCPUs.", "pymatgen, Ewald sums of magnetic dipoles: 1 s on 4 vCPUs (AMD EPYC).", "Together these used 56 vCPU-minutes."]}}